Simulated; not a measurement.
{"formula": "Bi5CoFe4O15", "space_group": "P1", "property": "orbital make-up of the electronic states", "method": {"name": "r²SCAN+U (U = 2.3 eV on Co and 2.5 eV on Fe), with Löwdin's projections of the states", "program": "our DFT code", "known_error": "In our tests on eleven compounds of Cr to Ni, VASP's U, which acts on other orbitals than our DFT code's, gave the d states 1 to 9 points more of the valence edge, in one made the lowest empty state another band's, and moved the d states' centre up by up to 0.4 eV and the anion's p down by up to 0.6 in the five where those were compared, while another choice of orbitals often changes a share by 10 to 60% of itself."}, "notes": ["Our DFT code projects the states on free atoms' orbitals, made orthogonal by Löwdin's method, and our own script averages over energy, so counts and shares are approximate.", "A shell's centre is the mean energy of the middle 80% of its filled states, over all its element's atoms, and its marks are the means around their 10% and 90% points. Its count includes its share of the bonds, so a formally empty shell has one too.", "What a shell has below the lowest energy that is counted, as in the 2s bands of N, O and F, is left out, so its count can be short.", "Energies are from the valence-band top, and states are counted down to −12 eV, or −17 for Bi 6s. A shell may have gaps between its marks, so its centre is a mean and needn't be a level. Weight in a distant band can pull a mark far out, and the centre too.", "The U lowers the filled states of the shell that it acts on and raises the empty ones, so these figures depend on its size.", "The shares of the highest filled and the lowest empty state are means over any states that are degenerate with them. Those within 0.3 eV can differ, since a flatter band nearby can outweigh that state.", "The rest of the states lies in shells that aren't named, such as most elements' outer s, or in no orbital, as between the atoms. Most metals' empty p shells aren't projected on, so their neighbours' counts and shares take in part of that weight.", "These states are calculated without spin–orbit coupling, which would split Bi 6p.", "The remaining notes are on the crystal's structure and ground state.", "In our tests on oxides, the gap in r²SCAN with a U missed measured ones by 0.5 eV on average, and was about as often too wide as too narrow.", "With spin–orbit coupling a gap in r²SCAN+U is usually too narrow, so it needn't be nearer the real one than the gap without.", "r²SCAN+U can choose the wrong magnetic order, or give one to a crystal that really has none."], "caution": "The crystal's structure or ground state is in some doubt; see the notes after the results.", "structure": {"cell": {"a": 3.755, "b": 5.972, "c": 15.083, "alpha": 87.53, "beta": 88.56, "gamma": 88.5}, "sites": [["Bi", "1a", 0, 0, 0], ["Bi", "1a", -0.0006, 0.7978, 0.5982], ["Bi", "1a", -0.006, 0.4007, 0.7997], ["Bi", "1a", 0.0239, 0.1825, 0.404], ["Bi", "1a", -0.0008, 0.5988, 0.2014], ["Co", "1a", 0.5547, 0.7146, 0.423], ["Fe", "1a", 0.5499, 0.3222, 0.625], ["Fe", "1a", 0.5547, 0.1204, 0.2276], ["Fe", "1a", 0.553, 0.5205, 0.0267], ["Fe", "1a", 0.5512, 0.9208, 0.8259], ["O", "1a", 0.0485, 0.4031, 0.6536], ["O", "1a", 0.052, 0.1956, 0.257], ["O", "1a", 0.0517, 0.601, 0.0551], ["O", "1a", 0.0502, -0.0008, 0.8547], ["O", "1a", 0.0512, 0.8084, 0.4524], ["O", "1a", 0.5613, 0.3985, 0.1531], ["O", "1a", 0.5549, 0.6042, 0.5505], ["O", "1a", 0.5577, 0.2012, 0.7517], ["O", "1a", 0.5527, 0.0099, 0.3566], ["O", "1a", 0.5577, 0.8032, 0.9534], ["O", "1a", 0.5795, 0.4905, 0.3521], ["O", "1a", 0.5857, 0.2756, 0.9556], ["O", "1a", 0.5796, 0.077, 0.5547], ["O", "1a", 0.5842, 0.8708, 0.1591], ["O", "1a", 0.5801, 0.6726, 0.7565]], "relaxed_in": "r²SCAN+U (U = 2.3 eV on Co and 2.5 eV on Fe)", "starting_structure": "a calculated one from the Materials Project"}, "values": {"filled_shells": {"Bi 6s": {"electrons_per_atom": 1.7, "centre_eV": -8.33, "lower_mark_eV": -9.7, "upper_mark_eV": -1.3}, "Bi 6p": {"electrons_per_atom": 1.4, "centre_eV": -3.41, "lower_mark_eV": -5.6, "upper_mark_eV": -1.2}, "Co 3d": {"electrons_per_atom": 6.9, "centre_eV": -4.08, "lower_mark_eV": -6.3, "upper_mark_eV": -0.9}, "Fe 3d": {"electrons_per_atom": 5.7, "centre_eV": -5.2, "lower_mark_eV": -6.5, "upper_mark_eV": -1.3}, "O 2p": {"electrons_per_atom": 5.1, "centre_eV": -2.58, "lower_mark_eV": -5.7, "upper_mark_eV": -0.6}}, "shares_within_0.3_eV_of_the_valence_band_top_percent": {"O 2p": 75, "Fe 3d": 10, "Bi 6s": 7, "Bi 6p": 3, "Co 3d": 3, "the rest": 2}, "shares_within_0.3_eV_of_the_conduction_band_bottom_percent": {"Co 3d": 68, "O 2p": 23, "Bi 6p": 3, "Fe 3d": 2, "the rest": 3}, "shares_of_the_highest_filled_state_percent": {"O 2p": 75, "Bi 6s": 16, "Bi 6p": 5, "Fe 3d": 1, "Co 3d": 1, "the rest": 1}, "shares_of_the_lowest_empty_state_percent": {"Co 3d": 71, "O 2p": 19, "Bi 6p": 3, "Fe 3d": 2, "the rest": 4}}, "ground_state": {"method": "r²SCAN+U", "program": "our DFT code", "energy_above_hull_meV_per_atom": 16, "magnetic_order": "antiferromagnetic"}, "notes_on_the_results": {"notes": ["The remaining notes are on the crystal's structure and ground state.", "The crystal's relaxation moved far from the starting structure.", "The electrons with a U may settle in several states, and this is the lowest that a search found in this cell.", "The ground state's band edges weren't searched for again with spin–orbit coupling, so its gap with that may be too wide."]}, "run_times": {"this_property": ["Our DFT code, r²SCAN+U single point with density of states (50 atoms, 48 k-points, 324-point k-mesh for the density of states, spin-polarised): 16 min on 16 vCPUs (AMD EPYC)."]}}